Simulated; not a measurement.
{"formula": "Ca2SnO4", "space_group": "Pbam", "property": "barrier to an ion's migration", "of": {"ion": "Ca", "charge": 2, "mechanism": "vacancy", "path": "the easiest"}, "method": {"name": "r²SCAN in a supercell, on paths from nudged elastic bands in the learned potential PET-MAD", "program": "The DFT code, with UPET 0.3.1 and ASE 3.30 for the paths", "known_error": "For doubly charged ions in crystals without moments we have compared only four barriers with measurements, which plain r²SCAN missed by 0.1 to 0.3 eV, three of them too low."}, "notes": ["The barrier is the least energy, above the lowest form of one isolated vacancy, at which the hops that were found join into an endless path. The energy to make the vacancy, its binding to other defects, and zero-point motion are left out.", "The supercell has 56 atoms and repeats every 8.7 Å, with the crystal's lattice held. The vacancy is made by removing Ca²⁺, against a uniform background charge, so no polaron goes with it.", "The potential's own values and the size corrections come from structures that the learned potential PET-MAD relaxed and DFT didn't. The potential was trained on r²SCAN, and has no notion of charge.", "Each energy has its own size correction, for the strain between the defect and its periodic copies, which the potential finds in a cell of 224 atoms. By a sum over point charges, the charge's interaction with its copies makes the barrier too high by about 0.8 eV divided by the static permittivity, which wasn't calculated.", "Fixed settings of the search for hops, unless a run says otherwise: BFGS relaxes the defect's forms to 0.015 eV/Å or for 150 steps, whichever comes first. A band starts with 5 to 9 images between its ends, and has springs of 1 eV/Å² and the improved tangent. FIRE moves it to 0.3 eV/Å or for 25 steps, and then, with its top image climbing and looser limits for the others, to 0.04 eV/Å or for 80 steps. A band that passes a resting place is split there. A top image that hasn't settled is then moved on its own, by BFGS. A hop is given up if its ends relax to other places, if over 0.12 eV/Å is left on its top image, or if an atom jumps over 2.2 Å between images. In a larger cell BFGS relaxes each form and saddle to 0.01 eV/Å or for 110 steps, with a saddle kept from moving along its band. Any band still running 120 minutes into the search is stopped, and so is any relaxation at 180 minutes.", "Fixed settings of DFT's correction of a hop: it takes up to 10 quasi-Newton steps, which start from the potential's force constants and move no atom over 0.2 Å. They end once the next is predicted to change the energy by under 0.02 eV, or 0.06 after the last that is allowed, and that change is added. A saddle whose first forces reach 0.15 eV/Å (rms) is also tested by a step off it.", "The values leave out spin–orbit coupling.", "The remaining notes are on the crystal's structure and ground state.", "The gap in r²SCAN is typically 20 to 30% too narrow, by our tests."], "caution": "Some of these results are doubtful; see the notes after them.", "values": {"barrier_eV": 0.64, "path_crosses_the_crystal": "along c", "hops_calculated_in_DFT": [{"between": "two Ca sites", "length_Å": 3.27, "direction": "along c", "saddle_above_the_lowest_form_eV": 0.64}], "neighbours_of_the_moving_ion": {"at_the_limiting_saddle": "3 O at 2.15 to 2.27 Å, 2 more O at 2.53 to 2.87 Å and 3 Sn at 3.13 to 3.65 Å", "nearest_other_atom_there": "O at 3.21 Å", "nearest_O_there_had_they_not_moved": "2.01 to 2.23 Å", "nearest_O_when_it_is_on_its_lattice_site": "6 at 2.35 to 2.52 Å"}, "size_correction_in_the_barrier_eV": -0.06, "by_the_learned_potential_alone": {"barrier_eV": 0.6, "energies_along_the_limiting_hop_without_size_correction_eV": [0.0, 0.17, 0.48, 0.65, 0.54, 0.66, 0.48, 0.14, 0.0], "limiting_hop_bows_by_Å": 0.6}}, "structure": {"cell": {"a": 5.745, "b": 9.714, "c": 3.266}, "sites": [["Ca", "4g", 0.0703, 0.3183, 0], ["Sn", "2b", 0, 0, 0.5], ["O", "4g", 0.2274, 0.0484, 0], ["O", "4h", 0.1356, 0.8072, 0.5]], "relaxed_in": "r²SCAN", "starting_structure": "a measured one from the Crystallography Open Database"}, "ground_state": {"method": "r²SCAN", "program": "dft", "energy_above_hull_meV_per_atom": 0, "magnetic_order": "none"}, "notes_on_the_results": {"notes": ["For the vacancy, DFT's energy is that of a structure which the potential relaxed and DFT didn't, since DFT's forces on it were already small.", "In the potential, and before any correction for the cell's size, the limiting hop has a resting place on the way, 0.12 eV below the saddle.", "On the potential's vacancy and saddle, r²SCAN found forces of 0.11 eV/Å (rms). Relaxing the saddle in r²SCAN moved atoms by up to 0.04 Å. That took 1 step for the saddle.", "By the potential alone, on structures that it relaxed and with its size corrections, joining hops into one network in the ac plane takes 0.46 eV more than its own easiest path.", "Joining hops into one network in all three directions takes 2.03 eV, by a calculation that rests partly on structures which only the potential relaxed.", "In the supercell the potential has 0.66 eV for the saddle that limits its own easiest path, and on the same structures, with no atom moved, a second potential, PET-OMat, has 0.61 eV.", "The search follows a limited number of forms and hops, and can miss a lower path. Of 5 candidate hops, 4 were followed to a saddle."]}, "run_times": {"this_property": ["The learned potential PET-MAD, relaxations and nudged elastic bands for a vacancy's hops (55 atoms, at least 4 paths, minima and saddles relaxed again with 223 atoms): 9.3 min on 16 vCPUs (AMD EPYC).", "The learned potential PET-MAD, finite-difference Hessian to precondition DFT's steps, 2 runs (55 atoms): 44 to 45 s each on 4 vCPUs (AMD EPYC).", "r²SCAN single point, 3 runs (55 atoms, 1 k-point, charged cell): 10 to 19 s each on 4 vCPUs (AMD EPYC), summing to 48 s.", "Together these used 2.6 vCPU-hours."]}}